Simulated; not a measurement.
{"formula": "Nb2NiSe4S2", "space_group": "C2/m", "property": "optical response and colour of a metal", "method": {"name": "r²SCAN+rVV10", "program": "dft", "known_error": "In our tests on 21 metals, its reflectance near 633 nm missed the measured one by 4 percentage points in the median, but by 19 to 28 in copper, TiN and AuAl₂, and in an earlier test by 38 in VN."}, "notes": ["The spectrum is that of independent particles, without local fields or spin–orbit coupling. The free electrons' damping isn't calculated, but taken as 0.1 eV. The transitions between bands are smeared by 0.1 eV, and their lifetimes, which would smooth peaks and dips, are left out.", "A reflectance is a flat surface's at normal incidence, and the colour is that of its mirror reflection in daylight. They and ε are means over polarisations. The film is free-standing and has that mean ε, and the sunlight is AM1.5G. The sphere is far smaller than the wavelength, and a value for a range is a mean over photon energy.", "Local fields would change ε most for light polarised perpendicular to its layers.", "The lowest plasmon is taken as the first energy at which ε₁ rises through zero with an ε₂ under 2, or under 5 if that zero is sharp. The strongest peak of energy loss can lie far higher. Over 8 eV ε₁ often grazes zero, so the plasmon can be many eV wide, and another zero could have counted. Its energy hasn't been tested against measurement."], "structure": {"cell": {"a": 12.527, "b": 3.368, "c": 10.256, "beta": 118.89}, "sites": [["Ni", "2a", 0, 0, 0], ["Nb", "4i", 0.3165, 0, 0.7052], ["Se", "4i", 0.0037, 0, 0.228], ["Se", "4i", 0.2103, 0, 0.1197], ["S", "4i", 0.3345, 0, 0.4626]], "relaxed_in": "r²SCAN+rVV10", "starting_structure": "a calculated one from the Open Quantum Materials Database"}, "values": {"unscreened_plasma_energy_of_free_electrons_eV": 1.95, "least_unscreened_plasma_energy_over_polarisations_eV": 0.3, "polarisation_of_plasmon_and_onset": "in the direction in which the crystal conducts best", "lowest_plasmon_eV": 20.62, "interband_onset_eV": null, "reflectance_percent": {"450 nm": 35, "550 nm": 37, "633 nm": 38, "650 nm": 38}, "permittivity_at_633_nm": {"ε1": 12, "ε2": 10}, "interband_ε2": {"0.5 eV": 4.6, "0.75 eV": 4.9, "1 eV": 6.6, "1.25 eV": 4.4, "1.5 eV": 4.9, "2 eV": 10, "3 eV": 9.2, "5 eV": 11}, "colour_CIELAB": {"L*": 68, "a*": 0, "b*": 3, "C*": 3}, "sunlight_absorbed_by_an_opaque_piece_percent": 64, "daylight_through_a_10_nm_film_percent": 37, "width_of_hyperbolic_range_eV": 0.25, "absorption_of_a_small_sphere_in_water_um2_per_um3": {"400 to 700 nm": 9.9, "700 to 1350 nm": 3.7}, "mean_interband_ε2_from_800_to_2500_nm": 5.1}, "ground_state": {"method": "r²SCAN+rVV10", "program": "dft", "energy_above_hull_meV_per_atom": 40, "magnetic_order": "none"}, "notes_on_the_results": {"notes": ["The free electrons' plasma energy is 1.95 eV (3.2 along b, 1.2 nearly perpendicular to the ab plane and 0.3 at 8° from a). The plasmon is given for light polarised in the direction in which the crystal conducts best. That polarisation's ε₁ first rises through zero at 0.99 eV, but with an ε₂ of 7.1 that is too damped to count as a plasmon. The lowest zero that is sharp, or has little loss, is the plasmon at 20.62 eV.", "Up to 8 eV, the mean ε₂ of the transitions between bands has local peaks of 7.1 at 1.0 eV, 11 at 2.1 eV and 12 at 4.8 eV. For light polarised in the direction in which the crystal conducts best, the ε₂ of the transitions between bands is already over 1 at 0.3 eV, the lowest energy that is looked at, so no onset is given. A clear window, in which it stays under 1 just above the plasmon, is looked for only where the plasmon lies under 5 eV.", "At 633 nm, by axis, ε is 9.2 + 11i along b, 11 + 5.0i at 13° from a and 16 + 14i at 42° from c. Depending on the polarisation, the reflectance runs from 32 to 45%, a contrast of 12 points by the unrounded values.", "The absorption of a small sphere of it in water has no strong, clear peak between 0.5 and 5 eV, but rises to 43 μm² per μm³ by 5 eV. The sphere's plasmon needs ε₁ near −3.5 and a small ε₂.", "From 0.3 eV, the lowest energy that is looked at, to 0.55 eV the crystal is hyperbolic: ε₁ is negative for one polarisation and positive for another, and in both larger in size than ε₂. The loss matters least at 0.32 eV, where ε is −74 + 43i along b and 9.9 + 1.0i at 8° from a. Its upper end is set by the negative ε₁, and just beyond it ε is −16 + 16i along b."]}, "run_times": {"this_property": ["r²SCAN+rVV10 single point with independent-particle optics (9 atoms, 400 k-points, 131 bands, k·p interpolation between the k-points): 59 s on 16 vCPUs (Intel Xeon)."]}}